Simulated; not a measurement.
{"formula": "TiCuGe", "space_group": "Pnma", "property": "Bader charges", "method": {"name": "r²SCAN, with Bader's analysis of the density", "program": "our DFT code", "known_error": "In our tests on over 100 crystals, our DFT code's and VASP's mean charges of an element differed by 0.01 e in the median, and by about 0.3 e at most, in perchlorates, where our DFT code's match a calculation with all the electrons."}, "notes": ["A Bader charge is not an oxidation state: in a salt it's usually smaller, and in an alloy it also counts how the atoms share the space.", "Our own script averages the atoms' charges, and gives any maximum of the density on a bond between two like atoms of a non-metal or metalloid to those atoms.", "Electrons between the atoms, as in an electride, count as an atom's unless the density has a maximum there.", "The remaining notes are on the crystal's structure and ground state.", "A real form can lie above another if it is made at high pressure or temperature. DFT can also misrank two forms, as r²SCAN puts rutile above anatase, and hcp Co above bcc."], "structure": {"cell": {"a": 6.263, "b": 3.799, "c": 7.246}, "sites": [["Ti", "4c", 0.0212, 0.25, 0.1847], ["Cu", "4c", 0.1526, 0.25, 0.5672], ["Ge", "4c", 0.2632, 0.25, 0.8832]], "relaxed_in": "r²SCAN", "starting_structure": "a calculated one from the Materials Project"}, "values": {"mean_charges_e": {"Ti": 1.34, "Cu": -0.32, "Ge": -1.02}, "mean_basin_volumes_Å3": {"Ti": 11.0, "Cu": 13.4, "Ge": 18.7}}, "ground_state": {"method": "r²SCAN", "program": "our DFT code", "energy_above_hull_meV_per_atom": 22, "magnetic_order": "none"}, "notes_on_the_results": {"notes": ["The remaining notes are on the crystal's structure and ground state.", "The crystal lies 22 meV per atom above another structure of this formula, one built by analogy with a form of HfCuGe, in space group I4/mmm."]}, "run_times": {"this_property": ["Our DFT code, r²SCAN single point with Bader charges (12 atoms, 540 k-points): 20 s on 16 vCPUs (AMD EPYC)."]}}